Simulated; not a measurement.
{"formula": "Si2CN4", "space_group": "Aea2", "property": "a dopant's or impurity's charge states, levels and formation energy", "of": {"defect": "Ta on C's site"}, "series": ["Guests on C's site in Si2CN4 (Aea2)", "Ta on C's site in different crystals"], "results": {"r²SCAN": {"method": {"name": "r²SCAN supercell at one k-point, searched from several starting structures in PBEsol, corrected for its size, and set against HSE06's band edges, with the energies of the states that are stable or nearly so from a larger supercell of 168 atoms", "program": "VASP 6.6.1 for the supercells and the alignment of the band edges, and our DFT code for the host's permittivities, gap in HSE06 and competing phases, with our own scripts for the search, the relaxations and the size correction", "known_error": "As it's run here, against 33 measured levels of 4d and 5d metals on a site (21 in Si or Ge), this method was 0.18 eV off on average, or 14% of the gap (35% at worst), and mostly too high, where guessing mid-gap is 26% off. Any that it didn't find in the gap (5) count as at its edge. That passed our mark. As it's run here, 16 levels of single donors were 0.12 eV from measured ones on average, or 39% of their mean depth. It gave no value for 4 more, which may be the harder ones. The tests of the method as it's run here weren't blind: the calculation, and our rules for which values count, were refined after results on those cases had been seen, though nothing was fitted to them. With earlier builds and no larger supercell, a blind test missed our pass mark on 20 donors, whose depths were 0.15 eV from measured ones on average (75% of the mean depth). Formation energies were checked only for 8 interstitial 3d metals in Si, and were 0.43 eV (16%) from measured ones on average, and mostly too low.", "formation_energies": "They are VASP's, all lowered by 0.04 eV, which is our DFT code's difference from it on single points at a charge of +1, each with its own elements. That is because VASP's PAW files here are lighter."}, "values": {"host_band_gap_in_HSE06_eV": 5.77, "stable_charges": [2, 1, 0, -1, -2, -3], "transition_levels": [{"charges": "+2/+1", "above_valence_band_eV": 0.8, "below_conduction_band_eV": 4.97}, {"charges": "+1/0", "above_valence_band_eV": 3.17, "below_conduction_band_eV": 2.61}, {"charges": "0/-1", "above_valence_band_eV": 3.26, "below_conduction_band_eV": 2.52}, {"charges": "-1/-2", "above_valence_band_eV": 4.33, "below_conduction_band_eV": 1.44}, {"charges": "-2/-3", "above_valence_band_eV": 4.44, "below_conduction_band_eV": 1.33}], "formation_energy_with_fermi_level_at_valence_band_top_eV": {"+2": 0.87, "+1": 1.67, "0": 4.83, "-1": 8.09, "-2": 12.42, "-3": 16.86, "-4": 23.32, "-5": 28.89}, "formation_energy_with_fermi_level_in_mid_gap_eV": 4.56, "growth_for_these_energies": {"chemical_potentials_from_elements_at_0_K_eV": {"Ta": -3.38, "C": 0.0}, "in_equilibrium_with": ["the phases into which the crystal would decompose, in its place", "elemental C", "solid Ta₃N₅ from the Materials Project"]}, "unpaired_electrons": {"+2": 1, "+1": 0, "0": 1, "-1": 0, "-2": 1, "-3": 0}, "capture_of_a_carrier": {"charge_before": 0, "captures": "hole", "zero_phonon_line_eV": 3.16, "relaxation_energy_eV": 1.73, "mean_phonon_energy_meV": 80, "huang_rhys_factor": 21.7, "classical_barrier_to_nonradiative_capture_eV": 0.3, "emission_peak_if_radiative_eV": 1.44, "emission_width_at_300_K_eV": 0.91}}, "bader_charges": {"method": "Bader's partition of r²SCAN's density in our DFT code, on VASP's structures and spins, in units of e. They are usually much smaller than formal charges.", "by_the_cell's_charge": {"+2": {"guest": 2.51, "atom_that_it_replaces": 1.94, "nearest_neighbours": [{"element": "N", "count": 2, "mean_charge": -1.43, "in_the_perfect_crystal": -1.81}]}, "+1": {"guest": 2.42, "atom_that_it_replaces": 1.94, "nearest_neighbours": [{"element": "N", "count": 2, "mean_charge": -1.68, "in_the_perfect_crystal": -1.81}]}, "0": {"guest": 2.4, "atom_that_it_replaces": 1.94, "nearest_neighbours": [{"element": "N", "count": 3, "mean_charge": -1.73, "in_the_perfect_crystal": -1.81}]}, "−1": {"guest": 2.41, "atom_that_it_replaces": 1.94, "nearest_neighbours": [{"element": "C", "count": 1, "mean_charge": 0.85, "in_the_perfect_crystal": 1.94}, {"element": "N", "count": 3, "mean_charge": -1.8, "in_the_perfect_crystal": -1.81}]}, "−2": {"guest": 2.41, "atom_that_it_replaces": 1.94, "nearest_neighbours": [{"element": "C", "count": 1, "mean_charge": 0.83, "in_the_perfect_crystal": 1.94}, {"element": "N", "count": 2, "mean_charge": -1.85, "in_the_perfect_crystal": -1.81}]}, "−3": {"guest": 2.37, "atom_that_it_replaces": 1.94, "nearest_neighbours": [{"element": "C", "count": 1, "mean_charge": 0.82, "in_the_perfect_crystal": 1.94}, {"element": "N", "count": 2, "mean_charge": -1.89, "in_the_perfect_crystal": -1.81}]}}}, "second_code": {"method": "Our DFT code repeated the stable states in r²SCAN as single points on VASP's structures and spins, with its own PAW files and its own energies of the elements. It then searched each for a lower electronic state, with the spin free and the atoms held. The structures, the band edges, any change in a larger supercell and any hydrogen-like estimate are taken from the first calculation, so those aren't checked.", "levels_above_valence_band": {"(+2/+1)": {"VASP_eV": 0.8, "dft_eV": 0.79, "difference_as_percent_of_the_gap": -0.2}, "(+1/0)": {"VASP_eV": 3.17, "dft_eV": 3.2, "difference_as_percent_of_the_gap": 0.7}, "(0/−1)": {"VASP_eV": 3.26, "dft_eV": 3.27, "difference_as_percent_of_the_gap": 0.2}, "(−1/−2)": {"VASP_eV": 4.33, "dft_eV": 4.37, "difference_as_percent_of_the_gap": 0.6}, "(−2/−3)": {"VASP_eV": 4.44, "dft_eV": 4.43, "difference_as_percent_of_the_gap": -0.1}}, "formation_energy_from_the_elements_in_mid_gap": {"VASP_eV": 1.22, "dft_eV": 1.18, "difference_as_percent": -3.7}, "search_by_charge": {"+2": "It found no state more than 0.05 eV lower.", "+1": "It found no state more than 0.05 eV lower.", "0": "It found no state more than 0.05 eV lower.", "−1": "It found no state more than 0.05 eV lower.", "−2": "It found no state more than 0.05 eV lower.", "−3": "It found no state more than 0.05 eV lower."}}, "g0w0": {"method": "Our DFT code ran G₀W₀ from r²SCAN, without spin–orbit coupling, on the host's own cell, with a k-mesh of 3×3×3, and on the defect's closed shells, with the supercell's 84 sites and one k-point. A closed shell's quasiparticle gives the level with the atoms held, and our own code corrects that for the cell's size, taking its charge as a point. VASP's energy of the relaxation that follows is added where an electron leaves, and subtracted where one arrives. A level that takes several electrons at once is the mean of its steps. These levels weren't converged in the cell's size or checked against measurements, and a d or f level can depend strongly on the functional from which G₀W₀ starts.", "host's_gap_eV": 7.07, "levels": {"(+2/+1)": {"r²SCAN's_level_as_percent_of_HSE06's_gap": 14, "G₀W₀'s_level_above_its_valence_band_eV": 0.95, "as_percent_of_its_gap": 13, "steps": [{"from_charge": 1, "to_charge": 2, "G₀W₀'s_level_with_the_atoms_held_eV": 0.02, "r²SCAN's_relaxation_energy_eV": 0.85, "change_in_a_larger_supercell_eV": 0.07}]}, "(+1/0)": {"r²SCAN's_level_as_percent_of_HSE06's_gap": 55, "G₀W₀'s_level_above_its_valence_band_eV": 4.04, "as_percent_of_its_gap": 57, "steps": [{"from_charge": 1, "to_charge": 0, "G₀W₀'s_level_with_the_atoms_held_eV": 5.37, "r²SCAN's_relaxation_energy_eV": 1.36, "change_in_a_larger_supercell_eV": 0.03}]}, "(0/−1)": {"r²SCAN's_level_as_percent_of_HSE06's_gap": 56, "G₀W₀'s_level_above_its_valence_band_eV": 3.87, "as_percent_of_its_gap": 55, "steps": [{"from_charge": -1, "to_charge": 0, "G₀W₀'s_level_with_the_atoms_held_eV": 2.9, "r²SCAN's_relaxation_energy_eV": 0.93, "change_in_a_larger_supercell_eV": 0.03}]}, "(−1/−2)": {"r²SCAN's_level_as_percent_of_HSE06's_gap": 75, "G₀W₀'s_level_above_its_valence_band_eV": 5.18, "as_percent_of_its_gap": 73, "steps": [{"from_charge": -1, "to_charge": -2, "G₀W₀'s_level_with_the_atoms_held_eV": 6.62, "r²SCAN's_relaxation_energy_eV": 1.43, "change_in_a_larger_supercell_eV": -0.01}]}, "(−2/−3)": {"r²SCAN's_level_as_percent_of_HSE06's_gap": 77, "G₀W₀'s_level_above_its_valence_band_eV": 5.01, "as_percent_of_its_gap": 71, "steps": [{"from_charge": -3, "to_charge": -2, "G₀W₀'s_level_with_the_atoms_held_eV": 4.22, "r²SCAN's_relaxation_energy_eV": 0.75, "change_in_a_larger_supercell_eV": 0.04}]}}}}, "HSE06": {"method": {"name": "HSE06 supercell at one k-point, with the atoms relaxed from where r²SCAN left them after a search in PBEsol, and also from where the other hybrid did, and corrected for its size, with r²SCAN's changes of energy in a larger supercell of 168 atoms", "program": "Our DFT code, after the semilocal runs in VASP 6.6.1, with our own scripts for the search, the relaxations and the size correction", "known_error": "As it's run here, against 33 measured levels of 4d and 5d metals on a site (21 in Si or Ge), this method was 0.12 eV off on average, or 10% of the gap (32% at worst), and mostly too high, where guessing mid-gap is 26% off. Any that it didn't find in the gap (6) count as at its edge. That passed our mark. As it's run here, 19 levels of single donors were 0.10 eV from measured ones on average, or 32% of their mean depth. It gave no value for 1 more, which may be the harder ones. The tests of the method as it's run here weren't blind: the calculation, and our rules for which values count, were refined after results on those cases had been seen, though nothing was fitted to them. With an earlier build of VASP, no larger supercell and the atoms held, a blind test missed our pass mark on 20 donors, whose depths were 0.13 eV from measured ones on average (59% of the mean depth)."}, "values": {"host_band_gap_eV": 5.78, "stable_charges": [2, 1, -1, -3], "further_charges_may_be_stable": true, "transition_levels": [{"charges": "+2/+1", "above_valence_band_eV": 0.58, "below_conduction_band_eV": 5.2}, {"charges": "+1/-1", "above_valence_band_eV": 3.22, "below_conduction_band_eV": 2.56}, {"charges": "-1/-3", "above_valence_band_eV": 4.39, "below_conduction_band_eV": 1.39}]}}, "DD-RSH-CAM": {"method": {"name": "DD-RSH-CAM supercell at one k-point, with the atoms relaxed from where r²SCAN left them after a search in PBEsol, and also from where the other hybrid did, and corrected for its size, with r²SCAN's changes of energy in a larger supercell of 168 atoms", "program": "Our DFT code, after the semilocal runs in VASP 6.6.1, with our own scripts for the search, the relaxations and the size correction", "known_error": "As it's run here, against 31 measured levels of 4d and 5d metals on a site (21 in Si or Ge), this method was 0.17 eV off on average, or 13% of the gap (32% at worst), and mostly too high, where guessing mid-gap is 25% off. Any that it didn't find in the gap (6) count as at its edge. That passed our mark. It gave no value for 2 more. As it's run here, 20 levels of single donors were 0.15 eV from measured ones on average, or 50% of their mean depth, and mostly too deep. The tests of the method as it's run here weren't blind: the calculation, and our rules for which values count, were refined after results on those cases had been seen, though nothing was fitted to them. With an earlier build of VASP, no larger supercell and the atoms held, a blind test missed our pass mark on 17 donors, whose depths were 0.19 eV from measured ones on average (79% of the mean depth)."}, "values": {"host_band_gap_eV": 7.46, "stable_charges": [2, 1, -1, -3, -5], "further_charges_may_be_stable": true, "transition_levels": [{"charges": "+2/+1", "above_valence_band_eV": 1.43, "below_conduction_band_eV": 6.03}, {"charges": "+1/-1", "above_valence_band_eV": 4.21, "below_conduction_band_eV": 3.24}, {"charges": "-1/-3", "above_valence_band_eV": 5.35, "below_conduction_band_eV": 2.11}, {"charges": "-3/-5", "above_valence_band_eV": 7.05, "below_conduction_band_eV": 0.41}]}}}, "agreement": "The functionals r²SCAN, HSE06 and DD-RSH-CAM agree that this defect can turn positive (a donor level) or negative (an acceptor level), but not on its charges: in r²SCAN it is stable at a charge of +2, +1, 0, −1, −2 and −3; in HSE06 at +2, +1, −1 and −3; in DD-RSH-CAM at +2, +1, −1, −3 and −5. A level counts here however deep it is, and needn't dope the crystal. Further charges may be stable in HSE06 and DD-RSH-CAM. Of the levels that can be compared, (+2/+1) differs most: r²SCAN, HSE06 and DD-RSH-CAM put it 14%, 10% and 19% of the way up their gaps, and differ by 9% of the gap. These results aren't independent: the hybrids start from r²SCAN's structures and spins, or from each other's, and try no other charge, and r²SCAN takes HSE06's band edges.", "formation_energy_from_the_elements_in_mid_gap": {"about": "The guest comes from its element at 0 K, and any atom that it replaces returns to its own, so no compound limits their chemical potentials. The Fermi level is in the middle of HSE06's gap, and each method has its own lowest charge there. The elements have r²SCAN's structures and magnetic orders in each method, but for weak moments and moves worth under 0.05 eV, and any change that r²SCAN found in a larger supercell is added in each. Unless it's noted otherwise, the r²SCAN and rev-vdW-DF2 values are VASP's, shifted by our DFT code's difference from it on single points in r²SCAN. The HSE06 value comes from the same code and supercells as its levels, with no dispersion forces. The rev-vdW-DF2 value comes from single points in VASP on r²SCAN's structures and spins, at each charge within 0.5 eV of the lowest in r²SCAN. HSE06's and rev-vdW-DF2's formation energies haven't been checked against measurements. HSE06's value rests on elemental Ta, and a hybrid is poorly suited to a metal with partly filled d bands.", "r²SCAN": {"program": "VASP, shifted towards our DFT code", "charge": 1, "energy_eV": 1.18}, "HSE06": {"program": "our DFT code", "charge": 1, "energy_eV": 1.42, "by_charge_with_fermi_level_at_valence_band_top_eV": {"+2": -2.06, "+1": -1.48, "−1": 4.97, "−3": 13.75}}, "rev-vdW-DF2": {"program": "VASP, shifted towards our DFT code", "charge": 1, "energy_eV": 1.26}, "agreement": {"on_the_sign": "they agree", "spread_eV": 0.24, "spread_as_percent_of_the_mean_size": 19}}, "explaining_quantities": {"about": "These are for the first supercell, and the charges that came out stable, except those whose energy is only an estimate. Each functional relaxes from the last one's structure, and stops once it's predicted to gain under 8 meV more (16 in r²SCAN, after its first step), so distances may be a few hundredths of an Å off its own minimum, or still the last one's. One k-point can split bonds that should be equal, by as much as 6% for a soft centre in a narrow gap, and so a splitting of that size doesn't show a real distortion. A guest's move off its site may be false too. Orbitals are Kohn–Sham ones at the supercell's one k-point, which misses the band edges, and count from that functional's own valence-band top with no correction for the cell's charge, so they aren't transition levels. The nearest atoms needn't all be bonded.", "host_band_edges_on_r²SCAN's_structure_with_the_mean_potentials_aligned": {"r²SCAN": {"valence_band_top_eV": 0.0, "conduction_band_bottom_eV": 4.94}, "HSE06": {"valence_band_top_eV": -0.61, "conduction_band_bottom_eV": 5.17}}, "host_static_permittivity_in_r²SCAN_principal_values": [5.0, 5.1, 8.9], "r²SCAN": {"moments_and_shares": "within VASP's atomic spheres", "nearest_atoms_of_the_replaced_atom_Å": {"N": [1.21, 1.21]}, "by_charge": {"+2": {"nearest_atoms_Å": {"N": [1.8, 1.88, 2.23]}, "guest_off_its_site_Å": 2.05, "largest_move_of_a_host_atom_Å": 0.95, "the_cell's_moment_μB": 1, "moment_on_the_guest_μB": -0.15, "highest_filled_orbital": {"eV": 0.01, "percent_on_the_guest": 0}, "lowest_empty_orbital": {"eV": 1.15, "percent_on_the_guest": 4}}, "+1": {"nearest_atoms_Å": {"N": [1.8, 1.83, 2.22, 2.23]}, "guest_off_its_site_Å": 1.21, "largest_move_of_a_host_atom_Å": 0.8, "the_cell's_moment_μB": 0, "highest_filled_orbital": {"eV": 0.35, "percent_on_the_guest": 7}, "lowest_empty_orbital": {"eV": 3.7, "percent_on_the_guest": 37}}, "0": {"nearest_atoms_Å": {"N": [1.83, 1.84, 2.19, 2.24]}, "guest_off_its_site_Å": 1.24, "largest_move_of_a_host_atom_Å": 0.8, "the_cell's_moment_μB": 1, "moment_on_the_guest_μB": 0.06, "highest_filled_orbital": {"eV": 1.7, "percent_on_the_guest": 11}, "lowest_empty_orbital": {"eV": 2.86, "percent_on_the_guest": 20}}, "-1": {"nearest_atoms_Å": {"N": [1.85, 1.86, 2.22, 2.28], "C": [2.16]}, "guest_off_its_site_Å": 1.24, "largest_move_of_a_host_atom_Å": 0.77, "the_cell's_moment_μB": 0, "highest_filled_orbital": {"eV": 2.1, "percent_on_the_guest": 14}, "lowest_empty_orbital": {"eV": 3.92, "percent_on_the_guest": 23}}, "-2": {"nearest_atoms_Å": {"N": [1.85, 1.9, 2.27, 2.27], "C": [2.17]}, "guest_off_its_site_Å": 1.25, "largest_move_of_a_host_atom_Å": 0.76, "the_cell's_moment_μB": 1, "moment_on_the_guest_μB": 0.04, "highest_filled_orbital": {"eV": 2.17, "percent_on_the_guest": 12}, "lowest_empty_orbital": {"eV": 3.11, "percent_on_the_guest": 17}}, "-3": {"nearest_atoms_Å": {"N": [1.84, 1.89], "C": [2.16, 2.25]}, "guest_off_its_site_Å": 1.31, "largest_move_of_a_host_atom_Å": 0.67, "the_cell's_moment_μB": 0, "highest_filled_orbital": {"eV": 2.3, "percent_on_the_guest": 18}, "lowest_empty_orbital": {"eV": 4.35, "percent_on_the_guest": 48}}}}, "HSE06": {"moments_and_shares": "Hirshfeld's and Voronoi's, in our DFT code", "nearest_atoms_of_the_replaced_atom_Å": {"N": [1.2, 1.2]}, "by_charge": {"+2": {"nearest_atoms_Å": {"N": [1.78, 1.88, 2.21]}, "guest_off_its_site_Å": 2.04, "largest_move_of_a_host_atom_Å": 0.94, "the_cell's_moment_μB": 1, "moment_on_the_guest_μB": -0.12, "highest_filled_orbital": {"eV": 0.01, "percent_on_the_guest": 0}, "lowest_empty_orbital": {"eV": 2.04, "percent_on_the_guest": 3}}, "+1": {"nearest_atoms_Å": {"N": [1.79, 1.81, 2.21, 2.23]}, "guest_off_its_site_Å": 1.21, "largest_move_of_a_host_atom_Å": 0.79, "the_cell's_moment_μB": 0, "highest_filled_orbital": {"eV": 0.34, "percent_on_the_guest": 4}, "lowest_empty_orbital": {"eV": 4.67, "percent_on_the_guest": 20}}, "-1": {"nearest_atoms_Å": {"N": [1.84, 1.85, 2.21], "C": [2.16]}, "guest_off_its_site_Å": 1.21, "largest_move_of_a_host_atom_Å": 0.76, "the_cell's_moment_μB": 0, "highest_filled_orbital": {"eV": 2.18, "percent_on_the_guest": 8}, "lowest_empty_orbital": {"eV": 4.94, "percent_on_the_guest": 16}}, "-3": {"nearest_atoms_Å": {"N": [1.82, 1.88], "C": [2.16, 2.25]}, "guest_off_its_site_Å": 1.28, "largest_move_of_a_host_atom_Å": 0.68, "the_cell's_moment_μB": 0, "highest_filled_orbital": {"eV": 2.36, "percent_on_the_guest": 10}, "lowest_empty_orbital": {"eV": 5.27, "percent_on_the_guest": 27}}}}, "DD-RSH-CAM": {"moments_and_shares": "Hirshfeld's and Voronoi's, in our DFT code", "nearest_atoms_of_the_replaced_atom_Å": {"N": [1.19, 1.19]}, "by_charge": {"+2": {"nearest_atoms_Å": {"N": [1.75, 1.89]}, "guest_off_its_site_Å": 1.97, "largest_move_of_a_host_atom_Å": 0.85, "the_cell's_moment_μB": 1, "moment_on_the_guest_μB": -0.2, "highest_filled_orbital": {"eV": -0.03, "percent_on_the_guest": 0}, "lowest_empty_orbital": {"eV": 3.92, "percent_on_the_guest": 6}}, "+1": {"nearest_atoms_Å": {"N": [1.77, 1.81]}, "guest_off_its_site_Å": 1.2, "largest_move_of_a_host_atom_Å": 0.74, "the_cell's_moment_μB": 0, "highest_filled_orbital": {"eV": 0.34, "percent_on_the_guest": 4}, "lowest_empty_orbital": {"eV": 6.35, "percent_on_the_guest": 40}}, "-1": {"nearest_atoms_Å": {"N": [1.83, 1.84, 2.22], "C": [2.15]}, "guest_off_its_site_Å": 1.21, "largest_move_of_a_host_atom_Å": 0.72, "the_cell's_moment_μB": 0, "highest_filled_orbital": {"eV": 2.36, "percent_on_the_guest": 9}, "lowest_empty_orbital": {"eV": 6.65, "percent_on_the_guest": 19}}, "-3": {"nearest_atoms_Å": {"N": [1.82, 1.86], "C": [2.16, 2.25]}, "guest_off_its_site_Å": 1.26, "largest_move_of_a_host_atom_Å": 0.69, "the_cell's_moment_μB": 0, "highest_filled_orbital": {"eV": 2.51, "percent_on_the_guest": 10}, "lowest_empty_orbital": {"eV": 6.85, "percent_on_the_guest": 28}}, "-5": {"nearest_atoms_Å": {"N": [1.85, 1.85], "C": [2.27, 2.27]}, "guest_off_its_site_Å": 1.51, "largest_move_of_a_host_atom_Å": 0.94, "the_cell's_moment_μB": 0, "highest_filled_orbital": {"eV": 2.9, "percent_on_the_guest": 9}, "lowest_empty_orbital": {"eV": 7.48, "percent_on_the_guest": 7}}}}}, "structure": {"host": {"relaxed_in": "r²SCAN", "relaxed_by": "our DFT code", "cell": {"a": 5.467, "b": 13.926, "c": 4.85}, "sites": [["Si", "8b", 0.097, 0.2023, 0], ["C", "4a", 0, 0, 0.0491], ["N", "8b", 0.0282, 0.0856, 0.0553], ["N", "8b", 0.1257, 0.228, 0.6543]], "starting_structure": "a calculated one from the Materials Project"}, "defect_in_r²SCAN": {"supercell_vectors_Å": [[10.935, 0.0, 0.0], [5.467, -6.963, -7.274], [5.467, 6.963, -7.274]], "the_16_nearest_atoms_from_the_guest_by_charge_Å": {"+2": [["N", -1.58, -0.85, 0.05], ["N", -0.84, 1.68, -0.06], ["N", 0.71, -0.3, 2.09], ["N", 0.71, -0.4, -2.09], ["N", 1.35, -2.28, 0.48], ["C", 0.78, 0.89, 2.48], ["C", 0.77, 0.78, -2.54], ["N", 2.82, -0.2, -0.01], ["Si", 1.28, -2.01, 2.2], ["Si", -2.41, -2.33, -0.23], ["N", 0.81, 2.06, 2.71], ["C", 3.38, 0.9, 0.0], ["Si", 2.93, -1.91, -0.25], ["N", 0.8, 1.92, -2.85], ["Si", 0.3, -3.51, -0.24], ["Si", 1.3, -2.05, -2.64]], "+1": [["N", 1.37, -1.16, 0.0], ["N", 0.82, 1.63, 0.0], ["N", -1.01, -0.58, 1.89], ["N", -0.97, -0.68, -1.9], ["C", -1.47, 0.43, -2.26], ["C", -1.46, 0.52, 2.31], ["Si", 0.75, -2.72, -0.18], ["N", -0.84, -2.87, 0.55], ["Si", -0.98, -2.39, 2.18], ["N", -1.89, 1.51, -2.47], ["Si", 1.59, 3.14, -0.16], ["N", -1.85, 1.6, 2.6], ["N", 0.44, -3.04, -1.84], ["Si", -0.99, -2.44, -2.54], ["N", 0.49, -2.75, 2.99], ["N", 1.87, -3.77, 0.6]], "0": [["N", 1.39, -1.2, 0.0], ["N", 0.94, 1.58, 0.12], ["N", -0.91, -0.81, -1.82], ["N", -1.0, -0.66, 1.9], ["C", -1.27, 0.45, -1.88], ["C", -1.43, 0.43, 2.33], ["Si", 0.78, -2.76, -0.17], ["N", -0.79, -3.0, 0.59], ["N", -1.87, 1.34, -2.52], ["Si", -0.92, -2.46, 2.2], ["Si", 1.65, 3.07, -0.12], ["N", -1.8, 1.52, 2.64], ["Si", -0.95, -2.46, -2.51], ["N", 0.47, -3.14, -1.82], ["N", 0.54, -2.8, 3.02], ["N", -2.22, 3.46, 0.62]], "-1": [["N", 1.01, 1.53, 0.24], ["N", 1.38, -1.25, -0.01], ["C", -1.17, 0.44, -1.76], ["N", -0.95, -0.91, -1.78], ["N", -1.02, -0.76, 1.9], ["C", -1.44, 0.34, 2.33], ["Si", 0.78, -2.78, -0.2], ["N", -0.78, -3.11, 0.58], ["N", -1.82, 1.19, -2.6], ["Si", 1.67, 3.01, -0.1], ["Si", -0.91, -2.55, 2.18], ["N", -1.79, 1.43, 2.65], ["Si", -0.96, -2.48, -2.5], ["N", 0.46, -3.22, -1.84], ["N", -2.2, 3.36, 0.61], ["N", 0.55, -2.88, 3.02]], "-2": [["N", 1.14, 1.45, 0.12], ["N", 1.33, -1.35, 0.07], ["C", -1.19, 0.36, -1.78], ["N", -1.01, -0.9, 1.82], ["N", -0.94, -0.97, -1.83], ["C", -1.29, 0.36, 1.9], ["Si", 0.8, -2.88, -0.22], ["N", -1.8, 1.12, -2.65], ["N", -0.74, -3.28, 0.55], ["N", -1.8, 1.27, 2.61], ["Si", 1.73, 2.95, -0.17], ["Si", -0.88, -2.6, 2.11], ["Si", -0.92, -2.54, -2.54], ["N", 0.52, -3.25, -1.89], ["N", -2.17, 3.27, 0.55], ["N", 0.58, 4.1, 0.53]], "-3": [["N", -1.14, -1.44, 0.12], ["N", -1.3, 1.36, 0.21], ["C", 1.16, -0.27, -1.81], ["C", 1.15, 0.0, 1.93], ["N", 0.92, 1.06, -1.83], ["Si", -0.83, 2.88, -0.18], ["N", 1.35, 1.17, 2.52], ["N", 1.58, -1.11, 2.51], ["N", 1.76, -1.01, -2.7], ["Si", -1.77, -2.92, -0.16], ["N", 0.71, 3.31, 0.57], ["Si", 0.9, 2.74, 2.21], ["Si", 0.86, 2.63, -2.53], ["N", -0.61, 3.28, -1.87], ["N", 2.11, -3.17, 0.55], ["Si", 1.93, -2.69, 2.23]]}}}, "notes": {"on all the methods": ["Charges from +2 to −5 were calculated, in a supercell of 84 atoms whose images lie 10.9 Å apart. There, at one mean-value k-point, away from Γ, VASP relaxed 141 defect structures with PBEsol, and then, with r²SCAN, the best at each charge that the defect held. A relaxation stops, often at its first step in the second functional, once it is predicted to gain under 4 meV more in the first or 8 meV in the second (16 after its first step), and that gain is counted. One that runs out of steps may have up to 50 meV left. The size correction (after Kumagai and Oba) uses a static permittivity of 5.0 to 8.9 by axis. Of the structures in PBEsol, 76 began from random distortions, at charges of +2, +1, 0, −1, −2, −3 and −5, and two of these came to no usable end. Where PBEsol left other forms near the best there, the lowest few were relaxed in r²SCAN too. Last, 13 in PBEsol began from the best structure of a nearby charge, which led to a lower state at a charge of −1 and −2. That stage, with its finds carried to nearby charges, lowered the first supercell's own state by 0.52 eV at +2, 0.11 eV at −1, 0.13 eV at −2 and 0.07 eV at −3.", "At a charge of +2 it has moved so far that it is really an interstitial beside a vacancy.", "Only the nearest neighbours are listed, so longer bonds may be left out.", "Every value leaves out spin–orbit coupling, which in r²SCAN hardly changes the host's gap. It is strong in the 5d shell of Ta, so any level or spin that involves that shell is less sure.", "The host was relaxed with its symmetry kept. On a coarser k-mesh that both codes took, VASP's gap with the supercell's PAW files differs from our DFT code's in HSE06 by +0.001 eV (+0.0%), and in DD-RSH-CAM by +0.026 eV (+0.4%).", "DD-RSH-CAM's share of exact exchange comes from the electronic permittivity in r²SCAN, and wasn't made self-consistent. Fitted to the screening in the random-phase approximation on r²SCAN's bands, its inverse range is 1.31 Å⁻¹.", "The search can still miss a lower structure. In 91 settled defects of a random sample, twelve further random starting structures at each charge that they held lowered the least energy at some Fermi level by over 0.1 eV in 11, in r²SCAN's first supercell. The median of those falls was 0.4 eV (17% of the gap), and the largest 1.9 eV. Counting unstable charges too, 27 of 424 states fell by over 0.1 eV. This record's values include no such further random structures.", "At a charge of −1, −2 and −3, the search's last stage replaced its earlier state, for a gain of under 0.5 eV. That earlier state could still be the lower in a larger supercell or a hybrid.", "To scale any error here, 0.1 eV is 1.7% of this crystal's gap in HSE06. The tests and other runs of ours that the methods' notes cite mostly used earlier builds of the programs."], "on r²SCAN": ["Aligned by the mean electrostatic potential, HSE06's valence-band top lies 0.61 eV below r²SCAN's, and its conduction-band bottom 0.23 eV above r²SCAN's, whose gap is 4.94 eV with the supercell's settings. Unless it is said below, a deep level stays put while those edges move, so its depth changes by that edge's shift.", "With r²SCAN, VASP also relaxed the states that are stable or nearly so in a larger supercell, of 168 atoms whose images lie 13.9 Å apart, and corrected them likewise. That changed their energies by −0.26 eV at +2, −0.19 eV at +1, −0.16 eV at 0, −0.13 eV at −1, −0.14 eV at −2 and −0.10 eV at −3. The results include those changes, while the structures and the relaxation that follows a capture are the first cell's. Any other charge takes the change of the nearest one that was repeated. Counting from the valence-band top, the first cell alone gave (+2/+1) at 0.73 eV; (+1/0) at 3.13 eV; (0/−1) at 3.23 eV; (−1/−2) at 4.35 eV; (−2/−3) at 4.40 eV. A still larger cell might move the formation energy by up to as much again, either way.", "At a charge of +1, it has 2 N at 1.80 to 1.83 Å, where C had 2 N at 1.20 Å, and lies 1.2 Å off the site, and 2 N atoms have moved 0.6 to 0.8 Å towards the defect's site. At a charge of 0, with one unpaired electron and 53% of the atoms' spin on one N and one C, it has 3 N at 1.83 to 2.19 Å, where C had 2 N at 1.20 Å, and lies 1.2 Å off the site, and 2 N atoms have moved 0.7 to 0.8 Å towards the defect's site. At a charge of +2, with one unpaired electron and 67% of the atoms' spin on two N, it has 2 N at 1.80 to 1.88 Å, where C had 2 N at 1.20 Å, and lies 2.1 Å off the site, and one N atom has moved 1.0 Å off its site. At a charge of −1, it has 3 N at 1.85 to 2.22 Å and 1 C at 2.16 Å, where C had 2 N at 1.20 Å, and lies 1.2 Å off the site, and 2 N atoms have moved 0.7 to 0.8 Å towards the defect's site. At a charge of −2, with one unpaired electron and 78% of the atoms' spin on one C and three N, it has 2 N at 1.85 to 1.90 Å and 1 C at 2.17 Å, where C had 2 N at 1.20 Å, and lies 1.3 Å off the site, and 2 N atoms have moved 0.7 to 0.8 Å towards the defect's site.", "At a charge of −5 it or the atoms near it can rearrange, but the best such structure that was found misses being stable by 0.48 eV where it comes nearest: it has 2 N at 1.88 Å and 2 C at 2.26 Å, where C had 2 N at 1.20 Å, and lies 1.5 Å off the site, and one C atom has moved 1.0 Å towards the defect's site.", "By these energies the crystal can't form from N₂ at 1000 K and 1 bar (−1.03 eV for N), so, of the growths that its competing phases allow, the one that needs the least of that gas is taken, whether or not it is the best. These energies put the crystal 82 meV per atom above its competing phases of other formulas, so it is taken as level with them, which narrows the chemical potentials' range or fixes them.", "At a charge of 0 the defect can capture a hole from the valence-band top, which frees 3.16 eV. The atoms then move, by 2.4 amu^½ Å in mass-weighted distance, and give 1.73 eV to phonons, so the emission peaks at 1.44 eV. Of that relaxation, 0.23 eV is the correction for the cell's size, mostly for the ions' polarisation beyond it. The motion and its forces are only those within the cell. By the forces that set off that motion, the phonons' mean energy is 80 meV, and so the Huang–Rhys factor is 22. That makes the band 0.87 eV wide at half its height in the cold, and 0.91 eV at 300 K. The two states' parabolas cross 0.30 eV up, which is the classical barrier to capture without light. Any error in HSE06's gap passes into these energies. Stiff modes rule the phonons' mean energy, so the Huang–Rhys factor is a lower bound. This isn't the light of a transition within Ta's own d or f shells, which wasn't calculated. The hole is taken from its band's edge, though by this method it first traps itself in this crystal, by 0.30 eV, which would lower the zero-phonon line by as much. In our tests of an earlier version of this method in GaN, emission peaks were 0.15 to 0.9 eV too low, or 4 to 26% of its gap.", "Where Ta has a partly filled d or f shell, its levels are less sure, since r²SCAN misplaces such a shell.", "With the Fermi level less than 0.15 eV below the conduction-band bottom its energy is below zero, so it would form until it had pushed the Fermi level back. No growth is in equilibrium with so unstable a crystal. ", "The supercell's shape and volume were held, and the strain around this Ta reaches its images, so the formation energies may be too high or too low.", "The size correction reaches 6.0 eV in the first supercell, so the energy at a charge of −3, −4 and −5 is less sure. By this method, the last electron at a charge of −2 and −3 is bound hardly more deeply, if at all, than one that traps itself in the perfect crystal, which gains 1.38 eV with its self-interaction avoided. So it may belong or pass to the host, and those charges may not be stable. The charges 0 and −2 are stable by 0.05 eV at most, which is within this method's error, so they may not all be stable. Its structure at a charge of −3 isn't described here, and may differ by bonds that are broken or made. HSE06 often makes so wide a gap too narrow, by a few tenths of an eV or, in the widest, by over 2 eV, so levels may lie further from one edge or both than is given, and one just inside the true gap may be missed. The edges' error also passes into the formation energies of charged states, and of those with a shallow or localised carrier.", "The chemical potentials rest on energies at 0 K in r²SCAN, by our DFT code, of the elements, the host and any competing phases, each relaxed within its symmetry and searched for lower magnetic states in small cells. Those phases were picked from lists of known and predicted crystals by earlier calculations and learned potentials' estimates, so one may have been missed. Unmeasured cells that seem to be only the host with a little of the guest weren't counted.", "The formation energy depends only on the difference between the two chemical potentials, and other pairs may give the same."], "on HSE06": ["Our DFT code then relaxed the perfect cell and nine of the defect's structures in HSE06, on the same lattice. The perfect cell's atoms moved by up to 0.01 Å, which gained 0.07 eV, and the defect's structures were given the same moves beforehand. The valence-band top and the gap of 5.78 eV are HSE06's by our DFT code for the crystal's own cell, whose atoms were relaxed likewise, but on a k-mesh and with its symmetry kept. That widened the gap by 0.01 eV.", "At each structure's end our DFT code searched for a lower electronic state, with the net spin free. The atoms were held in that search, so it can miss a state that is lower only once they have moved. For the states that count it found none more than 0.03 eV lower.", "At a charge of +2 the defect was also relaxed from the structure and spin that it has in DD-RSH-CAM, which gave no clearly lower state that it holds tightly.", "With r²SCAN, VASP also relaxed the states that are stable or nearly so in a larger supercell, of 168 atoms whose images lie 13.9 Å apart, and corrected them likewise. That changed their energies by −0.26 eV at +2, −0.19 eV at +1, −0.16 eV at 0, −0.13 eV at −1, −0.14 eV at −2 and −0.10 eV at −3. HSE06 wasn't run in that cell, and its energies at those charges are given the same changes. Any other charge takes the change of the nearest one that was repeated.", "As the Fermi level rises through the gap, the defect's charge goes from +2 to +1, then −1, then −3. (+2/+1) lies 0.58 eV above the valence-band top and 5.20 eV below the conduction-band bottom. (+1/−1) lies 3.22 eV above the valence-band top and 2.56 eV below the conduction-band bottom. It takes more than one electron at once, but there the charge 0 lies 0.03 eV higher, so near that a negative U isn't shown. (−1/−3) lies 4.39 eV above the valence-band top and 1.39 eV below the conduction-band bottom. It takes more than one electron at once, but there the charge −2 lies 0.03 eV higher, so near that a negative U isn't shown.", "Counting from the valence-band top, the study from r²SCAN's energies, in HSE06's gap of 5.77 eV on r²SCAN's structure, has (+2/+1) at 0.80 eV; (+1/0) at 3.16 eV; (0/−1) at 3.26 eV; (−1/−2) at 4.33 eV; (−2/−3) at 4.44 eV.", "At a charge of +1, it has 2 N at 1.79 to 1.81 Å, where C had 2 N at 1.20 Å, and lies 1.2 Å off the site, and 2 N atoms have moved 0.7 to 0.8 Å towards the defect's site. At a charge of +2, with one unpaired electron and 72% of the atoms' spin on two N, it has 2 N at 1.78 to 1.88 Å, where C had 2 N at 1.20 Å, and lies 2.0 Å off the site, and one N atom has moved 0.9 Å off its site. At a charge of −1, it has 3 N at 1.84 to 2.21 Å and 1 C at 2.16 Å, where C had 2 N at 1.20 Å, and lies 1.2 Å off the site, and 2 N atoms have moved 0.7 to 0.8 Å towards the defect's site. At a charge of −3, it has 2 N at 1.82 to 1.88 Å and 1 C at 2.16 Å, where C had 2 N at 1.20 Å, and lies 1.3 Å off the site.", "At a charge of −5 it can rearrange, but the best such structure that was found misses being stable by 0.52 eV where it comes nearest: it has 2 N at 1.86 Å and 2 C at 2.27 Å, where C had 2 N at 1.20 Å, and lies 1.5 Å off the site, and one C atom has moved 0.9 Å towards the defect's site.", "The defect's own relaxation in HSE06 gained 0.04 eV at +2, 0.02 eV at +1, 0.04 eV at 0, 0.03 eV at −1, 0.03 eV at −2, 0.02 eV at −3, 0.23 eV at −4 and 0.03 eV at −5.", "The following capture's numbers are only for information, and aren't settled, since one of its two states isn't counted as stable. At a charge of −1 the defect can capture a hole from the valence-band top, which frees 3.20 eV. The atoms then move, by 1.7 amu^½ Å in mass-weighted distance, and give 1.02 eV to phonons, so the emission peaks at 2.18 eV. Of that relaxation, 0.25 eV is the correction for the cell's size, mostly for the ions' polarisation beyond it. The motion and its forces are only those within the cell. By the forces that set off that motion, the phonons' mean energy is 110 meV, and so the Huang–Rhys factor is 9.2. That makes the band 0.79 eV wide at half its height in the cold, and 0.80 eV at 300 K. The two states' parabolas cross 1.2 eV up, which is the classical barrier to capture without light. Any error in HSE06's gap passes into these energies. This capture is at the level (0/−1), 3.20 eV above the valence-band top and 2.59 eV below the conduction-band bottom. That isn't among the levels above, since the state at a charge of 0 misses being stable by 0.03 eV where it comes nearest. In that state, with one unpaired electron and 64% of the atoms' spin on one C, one N and one Ta, it has 3 N at 1.81 to 2.19 Å, where C had 2 N at 1.20 Å, and lies 1.2 Å off the site, and 2 N atoms have moved 0.7 to 0.8 Å towards the defect's site.", "Where Ta has a partly filled d or f shell, its levels are less sure, since its starting structures and spins come from semilocal functionals, and a hybrid too can misplace such a shell.", "In the study in r²SCAN, the last electron at a charge of −3 is bound hardly more deeply, if at all, than one that traps itself in the perfect crystal, which gains 1.38 eV with its self-interaction avoided. So it may belong or pass to the host, and that charge may not be stable. HSE06 often makes so wide a gap too narrow, by a few tenths of an eV or, in the widest, by over 2 eV, so levels may lie further from one edge or both than is given, and one just inside the true gap may be missed.", "The search can miss holes that are trapped on separate anions, and the hybrid was given a further start for them only where its notes say so, on one choice of atoms. So a state with several holes may lie lower than any here, by some tenths of an eV or more, which would move or add levels on the valence band's side."], "on DD-RSH-CAM": ["Our DFT code then relaxed the perfect cell and nine of the defect's structures in DD-RSH-CAM, on the same lattice. The perfect cell's atoms moved by up to 0.05 Å, which gained 0.36 eV, and the defect's structures were given the same moves beforehand. The valence-band top and the gap of 7.46 eV are DD-RSH-CAM's by our DFT code for the crystal's own cell, whose atoms were relaxed likewise, but on a k-mesh and with its symmetry kept. That widened the gap by 0.04 eV. DD-RSH-CAM's share of exact exchange falls from 100% at short range to 30% at long range, which is the inverse of the crystal's electronic permittivity, and is half way between at 0.4 Å.", "At each structure's end our DFT code searched for a lower electronic state, with the net spin free. The atoms were held in that search, so it can miss a state that is lower only once they have moved. For the states that count it found none more than 0.03 eV lower.", "At a charge of +2 the defect was also relaxed from the structure and spin that it has in HSE06, which gave no clearly lower state that it holds tightly.", "With r²SCAN, VASP also relaxed the states that are stable or nearly so in a larger supercell, of 168 atoms whose images lie 13.9 Å apart, and corrected them likewise. That changed their energies by −0.26 eV at +2, −0.19 eV at +1, −0.16 eV at 0, −0.13 eV at −1, −0.14 eV at −2 and −0.10 eV at −3. DD-RSH-CAM wasn't run in that cell, and its energies at those charges are given the same changes. Any other charge takes the change of the nearest one that was repeated.", "As the Fermi level rises through the gap, the defect's charge goes from +2 to +1, then −1, then −3, then −5. (+2/+1) lies 1.43 eV above the valence-band top and 6.03 eV below the conduction-band bottom. (+1/−1) lies 4.21 eV above the valence-band top and 3.24 eV below the conduction-band bottom. It takes more than one electron at once, but there the charge 0 lies 0.04 eV higher, so near that a negative U isn't shown. (−1/−3) lies 5.35 eV above the valence-band top and 2.11 eV below the conduction-band bottom. It takes more than one electron at once, but there the charge −2 lies 0.09 eV higher, so near that a negative U isn't shown. (−3/−5) lies 7.05 eV above the valence-band top and 0.41 eV below the conduction-band bottom. It takes more than one electron at once (negative U), and there the charge −4 lies 0.58 eV higher.", "Counting from the valence-band top, the study from r²SCAN's energies, in HSE06's gap of 5.8 eV, has (+2/+1) at 0.80 eV; (+1/0) at 3.16 eV; (0/−1) at 3.26 eV; (−1/−2) at 4.33 eV; (−2/−3) at 4.44 eV. That puts (+2/+1) 4.97 eV, (+1/0) 2.61 eV, (0/−1) 2.52 eV, (−1/−2) 1.44 eV and (−2/−3) 1.33 eV below HSE06's conduction-band bottom.", "At a charge of +1, it has 2 N at 1.77 to 1.81 Å, where C had 2 N at 1.19 Å, and lies 1.2 Å off the site, and 2 N atoms have moved 0.6 to 0.7 Å towards the defect's site. At a charge of +2, with one unpaired electron and 73% of the atoms' spin on two N, it has 2 N at 1.75 to 1.89 Å, where C had 2 N at 1.19 Å, and lies 2.0 Å off the site, and one N atom has moved 0.8 Å off its site. At a charge of −1, it has 3 N at 1.83 to 2.22 Å and 1 C at 2.15 Å, where C had 2 N at 1.19 Å, and lies 1.2 Å off the site, and one C atom has moved 0.7 Å towards the defect's site. At a charge of −3, it has 2 N at 1.82 to 1.86 Å and 1 C at 2.16 Å, where C had 2 N at 1.19 Å, and lies 1.3 Å off the site. At a charge of −5, it has 2 N at 1.85 Å, where C had 2 N at 1.19 Å, and lies 1.5 Å off the site, and one C atom has moved 0.9 Å towards the defect's site.", "The defect's own relaxation in DD-RSH-CAM gained 0.26 eV at +2, 0.16 eV at +1, 0.22 eV at 0, 0.20 eV at −1, 0.16 eV at −2, 0.16 eV at −3, 0.55 eV at −4 and 0.19 eV at −5.", "The following capture's numbers are only for information, and aren't settled, since one of its two states isn't counted as stable. At a charge of −1 the defect can capture a hole from the valence-band top, which frees 4.17 eV. The atoms then move, by 1.5 amu^½ Å in mass-weighted distance, and give 1.08 eV to phonons, so the emission peaks at 3.09 eV. Of that relaxation, 0.25 eV is the correction for the cell's size, mostly for the ions' polarisation beyond it. The motion and its forces are only those within the cell. By the forces that set off that motion, the phonons' mean energy is 116 meV, and so the Huang–Rhys factor is 9.3. That makes the band 0.83 eV wide at half its height in the cold, and 0.84 eV at 300 K. The two states' parabolas cross 2.2 eV up, which is the classical barrier to capture without light. Any error in DD-RSH-CAM's gap passes into these energies. This capture is at the level (0/−1), 4.17 eV above the valence-band top and 3.29 eV below the conduction-band bottom. That isn't among the levels above, since the state at a charge of 0 misses being stable by 0.04 eV where it comes nearest. In that state, with one unpaired electron and 66% of the atoms' spin on one N, one C and one Ta, it has 3 N at 1.80 to 2.20 Å, where C had 2 N at 1.19 Å, and lies 1.2 Å off the site, and 2 N atoms have moved 0.7 Å towards the defect's site.", "Where Ta has a partly filled d or f shell, its levels are less sure, since its starting structures and spins come from semilocal functionals, and a hybrid too can misplace such a shell. At a charge of −5 the correction for the cell's size is 6.2 eV. It takes the charge as a point, and hasn't been tested here at so high a charge, so what rests on that state is less sure than usual.", "In the study in r²SCAN, the last electron at a charge of −3 and −5 is bound hardly more deeply, if at all, than one that traps itself in the perfect crystal, which gains 1.38 eV with its self-interaction avoided. So it may belong or pass to the host, and those charges may not be stable.", "The search can miss holes that are trapped on separate anions, and the hybrid was given a further start for them only where its notes say so, on one choice of atoms. So a state with several holes may lie lower than any here, by some tenths of an eV or more, which would move or add levels on the valence band's side."]}, "run_times": ["HSE06 single point, with a search for lower states, in our DFT code, 2 runs (84 atoms): 262 to 348 s each on 8 vCPUs (AMD EPYC).", "HSE06 relaxation, with a search for lower states, in our DFT code, 10 runs (84 atoms): 236 to 5,492 s each on 8 vCPUs (AMD EPYC, Intel Xeon).", "HSE06 band edges of the host in our DFT code (14 atoms): 15 s on 16 vCPUs (AMD EPYC).", "HSE06 relaxation of the host's own cell in our DFT code (14 atoms): 46 s on 8 vCPUs (Intel Xeon).", "HSE06 band edges of the host in our DFT code (14 atoms): 40 s on 8 vCPUs (AMD EPYC).", "DD-RSH-CAM single point, with a search for lower states, in our DFT code, 2 runs (84 atoms): 283 to 1,025 s each on 8 vCPUs (AMD EPYC, Intel Xeon).", "DD-RSH-CAM relaxation, with a search for lower states, in our DFT code, 11 runs (84 atoms): 471 to 3,789 s each on 8 vCPUs (AMD EPYC, Intel Xeon).", "DD-RSH-CAM band edges of the host in our DFT code (14 atoms): 22 s on 16 vCPUs (AMD EPYC).", "DD-RSH-CAM relaxation of the host's own cell in our DFT code (14 atoms): 86 s on 8 vCPUs (AMD EPYC).", "DD-RSH-CAM band edges of the host in our DFT code (14 atoms): 120 s on 8 vCPUs (Intel Xeon).", "HSE06 single point of a reference in our DFT code, 2 runs (1 to 4 atoms): 26 to 34 s each on 8 vCPUs (AMD EPYC).", "r²SCAN single point, with a search for lower states, in our DFT code, 7 runs (84 atoms): 35 to 204 s each on 8 vCPUs (AMD EPYC).", "r²SCAN single point of a reference in our DFT code, 2 runs (1 to 4 atoms): 4 to 5 s each on 8 vCPUs (AMD EPYC).", "G₀W₀ of the host in our DFT code (14 atoms): 20 s on 16 vCPUs (Intel Xeon).", "G₀W₀ of a doped supercell in our DFT code, 3 runs (84 atoms): 47 to 182 s each on 16 vCPUs (AMD EPYC, Intel Xeon)."]}